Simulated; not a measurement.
{"material": "amorphous Zr₀.₇Ti₀.₃O₁.₇₁N₀.₁₉ on 4H-SiC", "family": "amorphous insulators on GaN and silicon carbide", "design": {"channel": "4H-SiC", "host": "Zr", "guest": "Ti", "share": 0.3, "nitrogen": 0.1}, "what": "one cell of amorphous Zr₀.₇Ti₀.₃O₁.₇₁N₀.₁₉", "formula": "Ti10Zr24N6O59", "method": "Quenched from the melt with the learned potential PET-MAD, which also gave the vibrations, and relaxed with its cell in r²SCAN (our DFT code). The gap with vibrations is from one snapshot, so its difference from the gap at rest is noisy. A gap is at Γ. It passes over one filled level for every 20 anions, and up to as many empty ones that are spread over fewer than ten atoms. The optical permittivity is from r²SCAN in VASP.", "check_against_measurements": {"summary": "Barriers for holes were compared with 18 photoemission values from three groups, mostly of simple oxides on GaN. A change of insulator within one group's values was 0.63 eV off, against 1.03 eV for predicting no change, but among the metal oxides alone it was hardly better than predicting no change. Barriers for electrons failed the same check (1.6 eV off, no better than no change), and oxynitrides, the interface's own dipole and the other properties are unchecked.", "properties": {"barrier for holes": {"bar": "missed, with an error in a change of 0.63 eV, where 0.5 was allowed and predicting no change gives 1.03", "least_change_taken_as_resolved": "0.65 eV"}}, "failed": {"barrier for electrons": "an error in a change of 1.63 eV, against a bar of 0.50 and 1.60 for predicting no change"}}, "known_limit": "Against 12 measured cases on GaN and SiC, ten of this method's conduction edges were within about 0.8 eV, as often high as low. MgO's was about 3 eV too low, and that of an oxide of Al and Ti 1.5 eV too high. So a change in the barrier for electrons between insulators was no better than predicting none.", "caveats": ["By our own rule, a cell is partly crystallised if its cations' strongest Bragg peak is over half a perfect crystal's. Glassy ones have 0.15 to 0.4 of it, and some lie between.", "The hybrid's gaps of these glasses can miss those of real films by about 2 eV either way. Silica's is 9.9 eV against a measured 8.9 (Afanas'ev and Stesmans, 2000), and MgO's barriers on GaN are 2.3 eV for holes and 0.1 for electrons, against a measured 1.2 and 2.8 (Supardan and colleagues, 2019)."], "quench_ps": 14.1, "partly_crystallised": false, "density_g_cm3": 4.741, "optical_permittivity_zz": 4.799, "gap_ev": {"r2scan": 3.346, "hse06": 4.435, "dielectric_dependent_pbe0": 4.821, "dielectric_dependent_pbe0_with_vibrations": 4.443}, "cations": {"Ti": {"anions_around": 5.5, "median_bond_angstrom": 1.94}, "Zr": {"anions_around": 6.167, "median_bond_angstrom": 2.125}}, "largest_force_left_ev_angstrom": 0.058, "structure_from_learned_potential": {"lattice_angstrom": [[10.916, 0.0, 0.0], [0.0, 10.916, 0.0], [0.0, 0.0, 10.916]], "sites_fractional": [["O", 0.668, 0.6076, 0.5957], ["Zr", 0.5742, 0.8964, 0.3044], ["N", 0.2735, 0.2693, 0.8019], ["O", 0.5083, 0.3791, 0.184], ["Zr", 0.468, 0.4265, 0.3462], ["Zr", 0.128, 0.7423, 0.8595], ["N", 0.6869, 0.4571, 0.3391], ["Zr", 0.7928, 0.6001, 0.7412], ["O", 0.1722, 0.7458, 0.3009], ["O", 0.653, 0.8107, 0.4711], ["Ti", 0.6727, 0.6204, 0.3973], ["O", 0.5627, 0.2695, 0.7783], ["O", 0.7077, 0.1275, 0.5998], ["O", 0.9258, 0.8132, 0.3107], ["O", 0.8458, 0.6188, 0.4109], ["Ti", 0.2853, 0.4543, 0.7609], ["Zr", 0.8464, 0.8601, 0.4932], ["Zr", 0.82, 0.8801, 0.8475], ["O", 0.6033, 0.5428, 0.0426], ["Zr", 0.9518, 0.9349, 0.1692], ["O", 0.4236, 0.0723, 0.8545], ["O", 0.9944, 0.8683, 0.8471], ["O", 0.9775, 0.6336, 0.7405], ["Ti", 0.3036, 0.1083, 0.124], ["N", 0.6231, 0.5, 0.8018], ["O", 0.8589, 0.2322, 0.8039], ["O", 0.394, 0.4424, 0.6442], ["O", 0.8919, 0.1026, 0.0867], ["O", 0.6858, 0.2781, 0.9938], ["Zr", 0.7102, 0.0973, 0.0624], ["O", 0.1026, 0.0973, 0.8047], ["O", 0.3121, 0.3252, 0.4119], ["Ti", 0.5116, 0.5794, 0.9021], ["N", 0.7712, 0.3965, 0.656], ["N", 0.0123, 0.0694, 0.2876], ["O", 0.2107, 0.1006, 0.538], ["O", 0.0442, 0.348, 0.9816], ["O", 0.151, 0.1677, 0.1034], ["O", 0.8468, 0.2535, 0.4429], ["Zr", 0.3385, 0.6916, 0.4036], ["Zr", 0.6837, 0.4015, 0.1465], ["Ti", 0.0822, 0.5726, 0.6264], ["Ti", 0.0101, 0.2034, 0.1859], ["O", 0.0636, 0.2942, 0.3366], ["O", 0.6009, 0.9739, 0.1438], ["O", 0.4283, 0.0992, 0.6228], ["Zr", 0.581, 0.0851, 0.7296], ["O", 0.4581, 0.6884, 0.7763], ["Zr", 0.2642, 0.0701, 0.7304], ["Zr", 0.0574, 0.2688, 0.8136], ["O", 0.7049, 0.0348, 0.8779], ["O", 0.2139, 0.6242, 0.7379], ["O", 0.8856, 0.351, 0.1853], ["O", 0.5377, 0.7553, 0.9879], ["O", 0.3201, 0.0961, 0.2853], ["O", 0.2617, 0.8901, 0.7902], ["O", 0.5487, 0.8993, 0.7406], ["Zr", 0.2599, 0.803, 0.1375], ["Ti", 0.7356, 0.3566, 0.8456], ["O", 0.1175, 0.4253, 0.7135], ["O", 0.7942, 0.8062, 0.6733], ["O", 0.8092, 0.8728, 0.0519], ["Ti", 0.8386, 0.245, 0.6298], ["O", 0.9345, 0.0068, 0.5391], ["O", 0.2907, 0.7331, 0.972], ["O", 0.8118, 0.5687, 0.1273], ["O", 0.0149, 0.4744, 0.497], ["Ti", 0.4156, 0.2631, 0.8893], ["Zr", 0.042, 0.1353, 0.4633], ["O", 0.3118, 0.5303, 0.2858], ["O", 0.6521, 0.7236, 0.2553], ["O", 0.7616, 0.7085, 0.888], ["O", 0.3908, 0.8135, 0.5298], ["O", 0.0069, 0.2423, 0.6188], ["Zr", 0.4202, 0.8651, 0.89], ["O", 0.5398, 0.2876, 0.4703], ["Zr", 0.5807, 0.4347, 0.6198], ["O", 0.3927, 0.4517, 0.9003], ["Zr", 0.6991, 0.71, 0.0747], ["O", 0.0135, 0.7418, 0.5228], ["O", 0.0645, 0.6348, 0.9938], ["O", 0.2047, 0.5907, 0.4932], ["O", 0.4063, 0.8065, 0.2649], ["O", 0.0342, 0.5319, 0.2636], ["Zr", 0.9696, 0.4962, 0.0568], ["Zr", 0.5356, 0.7585, 0.6172], ["Zr", 0.1736, 0.4439, 0.3749], ["Zr", 0.3791, 0.154, 0.4528], ["O", 0.6855, 0.2063, 0.2206], ["Ti", 0.0226, 0.6888, 0.3677], ["O", 0.4023, 0.2168, 0.0487], ["O", 0.5279, 0.0499, 0.4], ["O", 0.342, 0.9522, 0.0579], ["O", 0.755, 0.9853, 0.3559], ["O", 0.8455, 0.4712, 0.897], ["Zr", 0.6886, 0.1541, 0.3957], ["O", 0.1022, 0.8798, 0.0926], ["Zr", 0.8827, 0.4306, 0.3625], ["N", 0.4979, 0.5897, 0.449]]}, "structure_after_r2scan": {"lattice_angstrom": [[11.154, 0.133, 0.114], [0.133, 10.708, -0.042], [0.114, -0.042, 10.841]], "sites_fractional": [["O", 0.6643, 0.6066, 0.5986], ["Zr", 0.5753, 0.8979, 0.3109], ["N", 0.2707, 0.2652, 0.8128], ["O", 0.5139, 0.3791, 0.1893], ["Zr", 0.4647, 0.4352, 0.349], ["Zr", 0.1408, 0.752, 0.8804], ["N", 0.6887, 0.4555, 0.3448], ["Zr", 0.7871, 0.599, 0.74], ["O", 0.1734, 0.758, 0.3038], ["O", 0.6481, 0.8144, 0.4762], ["Ti", 0.675, 0.6209, 0.402], ["O", 0.558, 0.2669, 0.7878], ["O", 0.704, 0.1226, 0.5969], ["O", 0.9202, 0.8174, 0.2895], ["O", 0.8422, 0.6233, 0.4138], ["Ti", 0.2836, 0.4529, 0.7722], ["Zr", 0.8417, 0.8687, 0.4894], ["Zr", 0.8268, 0.8828, 0.84], ["O", 0.6025, 0.5478, 0.05], ["Zr", 0.9694, 0.9339, 0.1481], ["O", 0.4243, 0.0709, 0.8584], ["O", 0.9976, 0.8622, 0.8491], ["O", 0.9613, 0.6197, 0.7165], ["Ti", 0.3041, 0.1063, 0.1292], ["N", 0.6213, 0.4984, 0.8083], ["O", 0.8591, 0.2224, 0.8004], ["O", 0.3912, 0.4388, 0.6541], ["O", 0.9012, 0.1036, 0.0765], ["O", 0.6955, 0.2758, 0.9954], ["Zr", 0.7207, 0.0861, 0.0627], ["O", 0.1004, 0.0917, 0.7933], ["O", 0.3119, 0.3324, 0.4066], ["Ti", 0.5098, 0.5786, 0.9109], ["N", 0.7598, 0.3852, 0.6542], ["N", 0.0137, 0.0668, 0.2771], ["O", 0.2107, 0.105, 0.5407], ["O", 0.0316, 0.3308, 0.9875], ["O", 0.1545, 0.155, 0.0941], ["O", 0.8473, 0.2523, 0.4383], ["Zr", 0.3324, 0.7008, 0.4158], ["Zr", 0.6854, 0.4017, 0.1495], ["Ti", 0.0855, 0.5618, 0.6299], ["Ti", 0.0128, 0.2054, 0.1745], ["O", 0.0673, 0.295, 0.3281], ["O", 0.6115, 0.958, 0.1428], ["O", 0.4276, 0.1016, 0.6232], ["Zr", 0.5785, 0.0846, 0.7289], ["O", 0.457, 0.6868, 0.779], ["Zr", 0.2673, 0.0715, 0.7324], ["Zr", 0.051, 0.2635, 0.8104], ["O", 0.7037, 0.0338, 0.8755], ["O", 0.205, 0.6229, 0.7492], ["O", 0.8853, 0.354, 0.1876], ["O", 0.5408, 0.7577, 0.9877], ["O", 0.3067, 0.0922, 0.2926], ["O", 0.266, 0.8909, 0.8017], ["O", 0.5492, 0.8972, 0.7412], ["Zr", 0.2766, 0.7954, 0.144], ["Ti", 0.7355, 0.3523, 0.8457], ["O", 0.1224, 0.4169, 0.7148], ["O", 0.7985, 0.8128, 0.6686], ["O", 0.8161, 0.8822, 0.0478], ["Ti", 0.8376, 0.2341, 0.6273], ["O", 0.9312, 0.0171, 0.5341], ["O", 0.3063, 0.7192, 0.9796], ["O", 0.8088, 0.5739, 0.1208], ["O", 0.0203, 0.4727, 0.4927], ["Ti", 0.4127, 0.2602, 0.898], ["Zr", 0.0458, 0.1363, 0.4571], ["O", 0.3146, 0.5429, 0.2849], ["O", 0.6513, 0.7203, 0.2588], ["O", 0.7633, 0.714, 0.8869], ["O", 0.3819, 0.8248, 0.5404], ["O", 0.0029, 0.2454, 0.6137], ["Zr", 0.4251, 0.8658, 0.8904], ["O", 0.5354, 0.2954, 0.4751], ["Zr", 0.5746, 0.4364, 0.6232], ["O", 0.3919, 0.4488, 0.9081], ["Zr", 0.6968, 0.7218, 0.0752], ["O", 0.0061, 0.7607, 0.5064], ["O", 0.0662, 0.6196, 0.9839], ["O", 0.2044, 0.5909, 0.4963], ["O", 0.4103, 0.8081, 0.2754], ["O", 0.0342, 0.5384, 0.2587], ["Zr", 0.9616, 0.4939, 0.0502], ["Zr", 0.5267, 0.7563, 0.616], ["Zr", 0.1724, 0.4509, 0.3662], ["Zr", 0.3741, 0.158, 0.4541], ["O", 0.6899, 0.2021, 0.2164], ["Ti", 0.0206, 0.7022, 0.3546], ["O", 0.4029, 0.2176, 0.0594], ["O", 0.5238, 0.0628, 0.3903], ["O", 0.3487, 0.9482, 0.064], ["O", 0.747, 0.9896, 0.3606], ["O", 0.8461, 0.4677, 0.8892], ["Zr", 0.6842, 0.1647, 0.3961], ["O", 0.1183, 0.8591, 0.0717], ["Zr", 0.8864, 0.4319, 0.3649], ["N", 0.4925, 0.5969, 0.4611]]}, "run_times": ["r²SCAN and HSE06 on the channel's crystal in our DFT code (8 atoms): 8 s on 16 vCPUs (Intel Xeon).", "melt, quench and vibrations of the glass with PET-MAD, 6 runs (99 atoms): 1,753 to 3,005 s each on 4 vCPUs (AMD EPYC).", "r²SCAN relaxation of the glass in our DFT code, 6 runs (99 atoms): 328 to 1,678 s each on 16 vCPUs (Intel Xeon).", "levels of the glass in our DFT code, once with HSE06 and twice with dielectric-dependent PBE0, 6 runs (99 atoms): 212 to 726 s each on 16 vCPUs (AMD EPYC, Intel Xeon).", "melt and quench of the insulator on the channel with PET-MAD, 10 runs (275 atoms): 1,166 to 2,054 s each on 16 vCPUs (AMD EPYC, Intel Xeon).", "r²SCAN relaxation of the stack in our DFT code, 10 runs (371 atoms): 227 to 469 s each on 16 vCPUs (AMD EPYC, Intel Xeon)."]}